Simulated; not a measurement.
{"formula": "AgGa5Se8", "space_group": "C2", "property": "spin–orbit splittings at the band edges", "method": {"name": "r²SCAN with spin–orbit coupling", "program": "dft", "known_error": "In our tests on 11 semiconductors with no atom heavier than tellurium, r²SCAN's split-off energies were typically 5% under the measured ones (in Carrier and Wei, arXiv:cond-mat/0403409), while its gaps are usually too narrow, and its spin splittings have had only one test against measurement (Sakano et al., arXiv:1205.3005)."}, "notes": ["The bands, and so the gap, were made self-consistent with spin–orbit coupling, with no atom moved.", "The remaining notes are on the crystal's structure and ground state.", "r²SCAN puts Cu's and Ag's filled d levels too high, so such a compound's gap is typically 0.6 to 1.1 eV too narrow, and can close."], "caution": "Some of these results are doubtful; see the notes after them.", "values": {"r²SCAN_gap_without_the_coupling_eV": 0.72, "r²SCAN_gap_with_the_coupling_eV": 0.68, "valence_top_at": "Γ", "conduction_bottom_at": "Γ", "valence_split_off_energy_eV": 0.21, "valence_spin_splitting_meV": 0, "valence_spin_splitting_coefficient_α_eV_Å": 0.08, "conduction_spin_splitting_meV": 0, "conduction_spin_splitting_coefficient_α_eV_Å": 0.1}, "structure": {"cell": {"a": 7.946, "b": 11, "c": 7.99, "beta": 90.55}, "sites": [["Ag", "2a", 0, 0, 0], ["Ga", "2a", 0, 0.4788, 0], ["Ga", "2b", 0, 0.0108, 0.5], ["Ga", "2b", 0, 0.4932, 0.5], ["Ga", "4c", 0.2356, 0.2445, 0.2505], ["Se", "4c", -0.0001, 0.6218, 0.248], ["Se", "4c", 0.0224, 0.1374, 0.7376], ["Se", "4c", 0.2432, 0.8689, 0.4907], ["Se", "4c", 0.2433, 0.3534, 0.9927]], "relaxed_in": "r²SCAN", "starting_structure": "a guess, made by putting other elements into another crystal's structure, and relaxing or resizing it with learned potentials"}, "ground_state": {"method": "r²SCAN", "program": "dft", "energy_above_hull_meV_per_atom": 6, "magnetic_order": "none"}, "notes_on_the_results": {"notes": ["r²SCAN's gap with the coupling, 0.68 eV, is well under HSE06's with spin–orbit coupling, 1.20, which can make the spin splittings many times too large.", "Without the coupling, the valence edge at Γ has three levels within 250 meV. With it, the second pair of levels there lies 150 meV lower than the first, and the third 344 meV lower. That fits one threefold level which the crystal field has split, with a split-off energy of 206 meV, though the levels' orbitals weren't examined.", "Without the coupling, the conduction edge isn't a threefold level that lies clear of the other bands, so it gets no split-off energy.", "Spins at the valence edge: the band's two branches lie within 1 meV of each other. Near Γ they part by 2αk, with a linear coefficient α of 0.08 eV Å along [2 0 −3] and next to nothing across it. The spins point towards the point or away from it, in a radial pattern, one way where k lies roughly along [1 0 −1] and the other way where it lies across that. Their component along any one axis makes up at most 90% of their squared length, with each direction of k weighted by its splitting squared. Rashba's pattern makes up 4% of the spins' squared length, with the same weights.", "Spins at the conduction edge: the band's two branches lie within 1 meV of each other. Near Γ they part by 2αk, with a linear coefficient α of 0.10 eV Å along [0 0 1] and next to nothing across it. The spins keep mostly to one axis, roughly along [1 0 0]. Their component along it makes up 100% of their squared length, with each direction of k weighted by its splitting squared. Rashba's pattern makes up 46% of the spins' squared length, with the same weights."]}, "run_times": {"this_property": ["r²SCAN+SOC single point with band energies (14 atoms, 48 k-points, with a search for the band edges over many further k-points): 87 s on 16 vCPUs (AMD EPYC)."]}}